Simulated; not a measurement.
{"formula": "Hg(NO3)I", "space_group": "Pnma", "property": "Seebeck coefficient against doping and temperature", "of": {"carriers": "holes"}, "method": {"name": "Boltzmann equation at a constant relaxation time, on r²SCAN's bands with spin–orbit coupling and without rVV10", "program": "The DFT code and BoltzTraP2 26.3.1", "known_error": "In our only tests with gaps over 1 eV in r²SCAN, on three oxides and TiCoSb, whose gaps reach 2.2 eV, it fell short of all 14 measured coefficients, typically by a third. Our checks add no k-points between the lines that a note describes, so a value can occasionally be off by several times what they show, above all where many bands cross near an edge, as in a supercell."}, "notes": ["Each mass is that of one parabolic band with as many holes and the same conductivity or Seebeck coefficient.", "The values without an axis are for grains of all orientations side by side.", "While one sign of carrier conducts, the coefficient depends on how the relaxation time changes with energy, and not on its length. The second set of values has scattering in proportion to the density of states, which in doped crystals missed measurements by more, nearly always falling short, and sometimes had the wrong sign.", "Doping only moves the Fermi level in the static crystal's bands, which is crude at 10²¹ per cm³. Phonon drag and polarons are left out, and whether the crystal can be so doped or so heated isn't calculated.", "The remaining notes are on the crystal's structure and ground state.", "The gap in r²SCAN+rVV10 is typically 20 to 30% too narrow, by our tests."], "caution": "Some of these results are doubtful; see the notes after them.", "structure": {"cell": {"a": 7.268, "b": 5.248, "c": 12.547}, "sites": [["Hg", "4c", 0.0949, 0.25, 0.2351], ["N", "4c", 0.071, 0.25, 0.845], ["I", "4c", 0.3727, 0.25, 0.0932], ["O", "4c", 0.4376, 0.25, 0.72], ["O", "8d", 0.1354, 0.0423, 0.8765]], "relaxed_in": "r²SCAN+rVV10", "starting_structure": "a calculated one from the Materials Project"}, "values": {"net_doping_per_cm3": [1e+18, 1e+19, 1e+20, 1e+21], "seebeck_coefficient_microvolt_per_K": {"300 K": [724, 526, 332, 155], "600 K": [801, 603, 405, 208], "900 K": [830, 632, 433, 234]}, "seebeck_coefficient_with_scattering_by_density_of_states_microvolt_per_K": {"300 K": [631, 433, 237, 65], "600 K": [742, 544, 346, 155], "900 K": [797, 598, 400, 206]}, "seebeck_coefficient_by_axis_microvolt_per_K": {"a": {"300 K": [696, 498, 302, 124], "600 K": [776, 577, 379, 182], "900 K": [810, 612, 413, 214]}, "b": {"300 K": [728, 530, 335, 158], "600 K": [802, 604, 405, 208], "900 K": [829, 630, 432, 232]}, "c": {"300 K": [null, null, null, null], "600 K": [null, null, null, null], "900 K": [null, null, null, null]}}, "conductivity_over_relaxation_time_1e18_per_ohm_m_s": {"300 K": [0.0053, 0.052, 0.51, 4.1], "600 K": [0.0026, 0.026, 0.26, 2.3], "900 K": [0.0018, 0.018, 0.17, 1.6]}, "conductivity_over_relaxation_time_by_axis_1e18_per_ohm_m_s": {"a": {"300 K": [0.0035, 0.035, 0.33, 2.4], "600 K": [0.0014, 0.014, 0.14, 1.2], "900 K": [0.00084, 0.0084, 0.083, 0.75]}, "b": {"300 K": [0.011, 0.11, 1.0, 8.4], "600 K": [0.0055, 0.055, 0.54, 4.9], "900 K": [0.0037, 0.037, 0.36, 3.4]}, "c": {"300 K": [null, null, null, null], "600 K": [null, null, null, null], "900 K": [null, null, null, null]}}, "fermi_level_below_the_valence_band_top_eV": {"300 K": [-0.16, -0.1, -0.04, 0.03], "600 K": [-0.39, -0.27, -0.15, -0.02], "900 K": [-0.63, -0.45, -0.27, -0.09]}, "conductivity_mass_in_electron_masses": {"300 K": [5.4, 5.4, 5.5, 7.0], "600 K": [11, 11, 11, 12], "900 K": [16, 16, 16, 17]}, "seebeck_mass_in_electron_masses": {"300 K": [6.0, 6.0, 6.1, 6.4], "600 K": [5.4, 5.4, 5.4, 5.1], "900 K": [4.5, 4.5, 4.5, 4.3]}, "highest_power_factor_over_relaxation_time_1e10_W_per_m_K2_s": {"300 K": 9.8, "600 K": 10, "900 K": 8.8}, "doping_at_that_power_factor_per_cm3": {"300 K": 8e+20, "600 K": 1e+21, "900 K": 1e+21}, "seebeck_coefficient_at_that_power_factor_microvolt_per_K": {"300 K": 174, "600 K": 208, "900 K": 234}, "gap_of_these_bands_eV": 2.7}, "ground_state": {"method": "r²SCAN+rVV10", "program": "dft", "energy_above_hull_meV_per_atom": 0, "magnetic_order": "none"}, "notes_on_the_results": {"notes": ["The holes are so heavy that they may hop rather than move in bands, which the calculation assumes.", "The bands have a gap of 2.70 eV, against a gap of 2.75 eV without spin–orbit coupling.", "The sums count the calculated bands' states within 1.2 eV of the band edges, with BoltzTraP2's limit on the Fermi function's argument (fd._FD_XMAX) set to 60. For the second set, our script finds the mean squared velocity at each energy in bins of 0.005 meV, on up to eight randomly shifted k-meshes.", "BoltzTraP2 interpolated the bands from 287 k-points that symmetry leaves distinct, and misses further points near the edges by about 1 meV. The crystal's lattice planes lie up to 12.5 Å apart, so each k-point near a band edge was put on a line of 12 across the zone, at right angles to those planes. As a check, the sums were repeated with lines of half as many, and with a Fourier series that is smoother from one line to the next, each time with other random shifts. That changes the given tables of Seebeck coefficients and conductivities by 3% or less, with a coefficient's size taken as at least 86 μV/K and at most 500. Any that it changes by over 5%, or doesn't give, is null, as is an axis's coefficient wherever its conductivity is. So is any mass or power factor that rests on one, or itself changes by over 10%, or whose best doping isn't settled.", "The highest power factor is sought among the dopings of 10¹⁷ to 10²¹ per cm³ that give the coefficient the carriers' own sign, and leave the Fermi level within 0.5 eV of the gap. At 600 and 900 K it is still rising at one of those limits."]}, "run_times": {"this_property": ["r²SCAN single point (24 atoms, 24 k-points): 14 s on 4 vCPUs (AMD EPYC).", "r²SCAN single point (24 atoms, 105 k-points): 10 s on 16 vCPUs (AMD EPYC).", "r²SCAN single point with band energies, 2 runs (24 atoms, 24 k-points): 16 s (bands at 35 k-points) and 20 s (bands at 60 k-points) on 16 vCPUs (AMD EPYC).", "r²SCAN+SOC single point with band energies, 3 runs (24 atoms, 24 k-points): from 33 s (bands at 39 k-points) to 55 s (bands at 24 k-points) on 16 vCPUs, summing to 2.3 min.", "r²SCAN+SOC single point with band energies (24 atoms, 24 k-points, bands at 167 k-points): 7.4 min on 16 vCPUs (Intel Xeon).", "BoltzTraP2, band interpolation and Boltzmann transport, 3 runs (24 atoms, 16 bands): from 20 s to 24 s (both of those: 287 irreducible k-points) on 4 vCPUs (AMD EPYC), summing to 67 s.", "Together these used 2.9 vCPU-hours."]}}